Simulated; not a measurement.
{"formula": "Ca4AuSnN2", "space_group": "Amm2", "property": "Bader charges", "method": {"name": "r²SCAN, with Bader's analysis of the density", "program": "our DFT code", "known_error": "In our tests on over 100 crystals, our DFT code's and VASP's mean charges of an element differed by 0.01 e in the median, and by about 0.3 e at most, in perchlorates, where our DFT code's match a calculation with all the electrons."}, "notes": ["A Bader charge is not an oxidation state: in a salt it's usually smaller, and in an alloy it also counts how the atoms share the space.", "Our own script averages the atoms' charges, and gives any maximum of the density on a bond between two like atoms of a non-metal or metalloid to those atoms.", "Electrons between the atoms, as in an electride, count as an atom's unless the density has a maximum there.", "The values leave out spin–orbit coupling."], "structure": {"cell": {"a": 4.931, "b": 3.543, "c": 19.208}, "sites": [["Ca", "2a", 0, 0, 0], ["Ca", "2a", 0, 0, 0.1676], ["Ca", "2b", 0.5, 0, 0.3959], ["Ca", "2b", 0.5, 0, 0.5648], ["Au", "2a", 0, 0, 0.8105], ["Sn", "2b", 0.5, 0, 0.7498], ["N", "2a", 0, 0, 0.5843], ["N", "2b", 0.5, 0, 0.9785]], "relaxed_in": "r²SCAN", "starting_structure": "a calculated one from the Open Quantum Materials Database"}, "values": {"mean_charges_e": {"Ca": 1.39, "Au": -1.05, "Sn": -0.52, "N": -2.0}, "mean_basin_volumes_Å3": {"Ca": 14.3, "Au": 34.4, "Sn": 34.4, "N": 21.0}}, "ground_state": {"method": "r²SCAN", "program": "our DFT code", "energy_above_hull_meV_per_atom": 37, "magnetic_order": "none"}, "run_times": {"this_property": ["Our DFT code, r²SCAN single point with Bader charges (8 atoms, 560 k-points): 37 s on 4 vCPUs (AMD EPYC)."]}}